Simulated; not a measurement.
{"material": "amorphous Ga₀.₉Mg₀.₁O₁.₄₅ on Ge", "family": "amorphous insulators on silicon, germanium and other cubic channels", "design": {"channel": "Ge", "host": "Ga", "guest": "Mg", "share": 0.1, "nitrogen": 0}, "what": "one periodic stack of amorphous Ga₀.₉Mg₀.₁O₁.₄₅ and Ge(001), with two interfaces", "formula": "Ga56Mg6Ge88O106", "method": "A stack is periodic, with two abrupt interfaces on Ge(001), and has no native oxide, interlayer, hydrogen or fixed charge. The insulator has just enough extra anions to take the electrons of the faces' cut bonds. The insulator was melted and quenched between the faces by the learned potential PET-MAD, with every mass set to 25 u, under restraints that keep the channel whole, its back bonds free of anions, the anions apart and the film unpolarised. Then r²SCAN relaxed it for up to about eight steps at one k-point, with the channel's inner planes held, and lined up the two sides by the potentials at their atoms. The insulator's edges are medians over 6 cells of the glass alone, which PET-MAD quenched and r²SCAN relaxed. They are from PBE0 with 1/ε∞ of exact exchange, in one snapshot of PET-MAD's zero-point and 300 K vibrations. The channel's edges are HSE06's at r²SCAN's lattice, with the valence edge raised as spin–orbit coupling raises r²SCAN's. The code is our DFT code, but for the channel's lattice and spin–orbit shift and the glass's ε∞, which are VASP's.", "check_against_measurements": {"summary": "This method failed its check, against internal photoemission from one group on 12 channels and photoemission from seven groups on silicon. Between channels, a change in the insulator's conduction edge over the channel's valence edge was 0.68 eV off (root mean square), where 0.5 was allowed and predicting no change gives 0.70. A change of insulator was 0.69 eV off for electrons, against 0.64, and 0.87 for holes, against 0.92. Without silica, both were about twice as far off as predicting no change. Against internal photoemission, the conduction edges of insulators other than silica lay 0.5 eV too low on silicon, on average, and 0.5 eV too high on germanium. Barriers for holes were 0.7 eV too high on average, and Al₂O₃'s and HfO₂'s on silicon 0.9 to 2.3 eV too high. Nine of the alloy channels weren't compared, SiGe among them. The channel's gap, which the barrier for electrons subtracts, is unchecked, as are the density, the permittivity and the bonds.", "properties": {}}, "caveats": ["The potential feels no long-range field, and it sets where the ions near the interface end up, and so the interface's dipole. Melting eight pairs again in r²SCAN moved their mean barriers by up to 0.7 eV, and the standard errors leave that out.", "A stack has a gap if r²SCAN gives it over 0.3 eV at its one k-point. The others are averaged in, and the mean is unsound if they are the majority.", "By our own rule, a cell is partly crystallised if its cations' strongest Bragg peak is over half a perfect crystal's. Glassy ones have 0.15 to 0.4 of it, and some lie between.", "The hybrid's gaps of these glasses can miss those of real films by about 2 eV either way. Silica's is 9.9 eV against a measured 8.9 (Afanas'ev and Stesmans, 2000)."], "this_stack": {"electron_barrier_ev": 1.229, "hole_barrier_ev": 2.979, "r2scan_gap_at_one_k_point_ev": 0.846}, "mean_of_all_stacks": {"electron_barrier_ev": 0.499, "hole_barrier_ev": 3.71, "percent_with_a_gap": 90.0}, "partly_crystallised": false, "strongest_bragg_peak_of_the_cations": 0.168, "mean_atom_of_the_channel_faces": {"bonds_to_insulator_anions": 2.062, "bonds_to_insulator_cations": 0.062, "bonds_along_the_face": 0.0, "share_with_under_four_bonds": 0.0}, "largest_force_left_ev_angstrom": 0.129, "quench_ps": 14.7, "structure_from_learned_potential": {"lattice_angstrom": [[11.361, 0.0, 0.0], [0.0, 11.361, 0.0], [0.0, 0.0, 32.571]], "sites_fractional": [["Ge", 0.9768, 0.9636, 0.4402], ["Ge", 0.2609, 0.2778, 0.4382], ["Ge", 0.9722, 0.4563, 0.4433], ["Ge", 0.2446, 0.7494, 0.4377], ["Ge", 0.5389, 0.0358, 0.4359], ["Ge", 0.7493, 0.2474, 0.429], ["Ge", 0.4878, 0.4684, 0.4347], ["Ge", 0.7519, 0.7596, 0.4379], ["Ge", 0.1226, 0.3787, 0.393], ["Ge", 0.3729, 0.1288, 0.3969], ["Ge", 0.1229, 0.8736, 0.3936], ["Ge", 0.3781, 0.6241, 0.3961], ["Ge", 0.6181, 0.3679, 0.3873], ["Ge", 0.8844, 0.1166, 0.3939], ["Ge", 0.6285, 0.8784, 0.392], ["Ge", 0.8708, 0.6135, 0.3993], ["Ge", 0.0025, 0.2485, 0.3499], ["Ge", 0.2498, 0.001, 0.3514], ["Ge", 0.9966, 0.7423, 0.3519], ["Ge", 0.2503, 0.5052, 0.3503], ["Ge", 0.4928, 0.2422, 0.3476], ["Ge", 0.7536, 0.0013, 0.3489], ["Ge", 0.4988, 0.7501, 0.3507], ["Ge", 0.7494, 0.5001, 0.3501], ["Ge", 0.125, 0.125, 0.3052], ["Ge", 0.375, 0.375, 0.3052], ["Ge", 0.125, 0.625, 0.3052], ["Ge", 0.375, 0.875, 0.3052], ["Ge", 0.625, 0.125, 0.3052], ["Ge", 0.875, 0.375, 0.3052], ["Ge", 0.625, 0.625, 0.3052], ["Ge", 0.875, 0.875, 0.3052], ["Ge", 0.0, 0.0, 0.2616], ["Ge", 0.25, 0.25, 0.2616], ["Ge", 0.0, 0.5, 0.2616], ["Ge", 0.25, 0.75, 0.2616], ["Ge", 0.5, 0.0, 0.2616], ["Ge", 0.75, 0.25, 0.2616], ["Ge", 0.5, 0.5, 0.2616], ["Ge", 0.75, 0.75, 0.2616], ["Ge", 0.125, 0.375, 0.218], ["Ge", 0.375, 0.125, 0.218], ["Ge", 0.125, 0.875, 0.218], ["Ge", 0.375, 0.625, 0.218], ["Ge", 0.625, 0.375, 0.218], ["Ge", 0.875, 0.125, 0.218], ["Ge", 0.625, 0.875, 0.218], ["Ge", 0.875, 0.625, 0.218], ["Ge", 0.0, 0.25, 0.1744], ["Ge", 0.25, 0.0, 0.1744], ["Ge", 0.0, 0.75, 0.1744], ["Ge", 0.25, 0.5, 0.1744], ["Ge", 0.5, 0.25, 0.1744], ["Ge", 0.75, 0.0, 0.1744], ["Ge", 0.5, 0.75, 0.1744], ["Ge", 0.75, 0.5, 0.1744], ["Ge", 0.125, 0.125, 0.1308], ["Ge", 0.375, 0.375, 0.1308], ["Ge", 0.125, 0.625, 0.1308], ["Ge", 0.375, 0.875, 0.1308], ["Ge", 0.625, 0.125, 0.1308], ["Ge", 0.875, 0.375, 0.1308], ["Ge", 0.625, 0.625, 0.1308], ["Ge", 0.875, 0.875, 0.1308], ["Ge", 0.0065, 0.996, 0.0898], ["Ge", 0.2547, 0.2495, 0.0863], ["Ge", 0.003, 0.5007, 0.0851], ["Ge", 0.2576, 0.7461, 0.085], ["Ge", 0.5055, 0.9968, 0.0845], ["Ge", 0.7531, 0.2479, 0.0865], ["Ge", 0.5014, 0.5014, 0.088], ["Ge", 0.754, 0.7482, 0.0856], ["Ge", 0.1372, 0.381, 0.042], ["Ge", 0.3906, 0.1344, 0.0421], ["Ge", 0.1397, 0.8869, 0.0456], ["Ge", 0.3941, 0.629, 0.0406], ["Ge", 0.6355, 0.3859, 0.0461], ["Ge", 0.8834, 0.1158, 0.0471], ["Ge", 0.6303, 0.8678, 0.0391], ["Ge", 0.8927, 0.6372, 0.0406], ["Ge", 0.0189, 0.2333, 0.0062], ["Ge", 0.2522, 0.0226, 0.0001], ["Ge", 0.0194, 0.7782, 0.9981], ["Ge", 0.2883, 0.4811, 0.9973], ["Ge", 0.5037, 0.2805, 0.0008], ["Ge", 0.7947, 0.9672, 0.0015], ["Ge", 0.5308, 0.7302, 0.9877], ["Ge", 0.7462, 0.524, 0.0019], ["O", 0.9548, 0.0915, 0.6618], ["O", 0.6688, 0.6744, 0.5619], ["O", 0.8241, 0.9226, 0.6206], ["Ga", 0.3491, 0.1607, 0.5563], ["O", 0.0244, 0.0092, 0.5687], ["O", 0.9634, 0.5152, 0.6796], ["O", 0.5948, 0.2603, 0.9583], ["O", 0.3433, 0.0454, 0.7595], ["Ga", 0.4397, 0.8952, 0.928], ["Ga", 0.6409, 0.5772, 0.5161], ["O", 0.494, 0.2084, 0.5368], ["Ga", 0.4167, 0.8038, 0.7303], ["Mg", 0.435, 0.3599, 0.7231], ["O", 0.7497, 0.1536, 0.8887], ["O", 0.8233, 0.1892, 0.7476], ["Ga", 0.0546, 0.5345, 0.6305], ["O", 0.7905, 0.8969, 0.8871], ["O", 0.6959, 0.5152, 0.6624], ["Ga", 0.7593, 0.8929, 0.8293], ["Ga", 0.0414, 0.2676, 0.7776], ["O", 0.9068, 0.8762, 0.978], ["Ga", 0.5786, 0.3378, 0.5587], ["O", 0.1013, 0.323, 0.9077], ["O", 0.4682, 0.5092, 0.8199], ["Ga", 0.1898, 0.4553, 0.894], ["O", 0.0057, 0.4234, 0.7706], ["Ga", 0.2293, 0.912, 0.6673], ["Ga", 0.8483, 0.8494, 0.728], ["O", 0.7947, 0.5105, 0.5298], ["Ga", 0.8299, 0.0909, 0.6981], ["O", 0.2445, 0.5023, 0.5226], ["Ga", 0.0866, 0.5522, 0.7979], ["O", 0.1856, 0.4785, 0.8339], ["Ga", 0.497, 0.2016, 0.6361], ["O", 0.6312, 0.793, 0.8458], ["Ga", 0.1035, 0.0979, 0.8455], ["O", 0.0996, 0.2296, 0.6281], ["O", 0.7079, 0.2726, 0.5308], ["O", 0.1816, 0.4335, 0.6676], ["O", 0.837, 0.4008, 0.8818], ["O", 0.0587, 0.7803, 0.8796], ["O", 0.5077, 0.9976, 0.4869], ["O", 0.1805, 0.6394, 0.6345], ["Ga", 0.8334, 0.6107, 0.6637], ["O", 0.3088, 0.9721, 0.9547], ["Ga", 0.453, 0.0783, 0.7213], ["O", 0.8496, 0.3405, 0.4594], ["Ga", 0.4428, 0.549, 0.8779], ["O", 0.336, 0.4392, 0.6068], ["O", 0.7474, 0.8033, 0.7768], ["O", 0.7798, 0.7416, 0.6897], ["O", 0.2325, 0.1311, 0.8861], ["O", 0.0057, 0.0834, 0.8955], ["O", 0.5968, 0.8497, 0.6265], ["O", 0.9454, 0.269, 0.9609], ["Ga", 0.9516, 0.3956, 0.9236], ["O", 0.3853, 0.367, 0.9815], ["O", 0.2866, 0.0318, 0.5314], ["Ga", 0.9733, 0.9723, 0.6211], ["O", 0.6876, 0.5828, 0.7925], ["O", 0.1668, 0.247, 0.4797], ["O", 0.9197, 0.928, 0.818], ["Mg", 0.8465, 0.6524, 0.7803], ["Ga", 0.7206, 0.3554, 0.6425], ["Ga", 0.0797, 0.4426, 0.7143], ["Mg", 0.6747, 0.8285, 0.5317], ["O", 0.039, 0.5315, 0.9078], ["O", 0.8564, 0.8707, 0.4529], ["O", 0.3557, 0.3238, 0.7759], ["O", 0.699, 0.9972, 0.5443], ["Ga", 0.1204, 0.1705, 0.9246], ["Ga", 0.631, 0.8478, 0.6816], ["O", 0.4546, 0.2149, 0.6902], ["O", 0.9686, 0.7396, 0.7431], ["O", 0.5988, 0.3926, 0.7421], ["Ga", 0.2093, 0.6687, 0.5172], ["O", 0.3185, 0.8564, 0.6223], ["O", 0.0799, 0.266, 0.7215], ["O", 0.4464, 0.7695, 0.7849], ["O", 0.3242, 0.6656, 0.8807], ["Ga", 0.9926, 0.88, 0.5357], ["Ga", 0.5929, 0.1509, 0.8108], ["O", 0.5175, 0.4822, 0.5438], ["O", 0.8409, 0.3556, 0.6075], ["O", 0.5721, 0.1465, 0.755], ["O", 0.6606, 0.3019, 0.8192], ["Ga", 0.8528, 0.0343, 0.9058], ["O", 0.5031, 0.0535, 0.9164], ["Ga", 0.9824, 0.2977, 0.5963], ["Ga", 0.2274, 0.3187, 0.6109], ["Ga", 0.6375, 0.1344, 0.9287], ["Ga", 0.3087, 0.5411, 0.6516], ["O", 0.3921, 0.7532, 0.9578], ["O", 0.6336, 0.6137, 0.9794], ["O", 0.6528, 0.1431, 0.4587], ["Mg", 0.3152, 0.798, 0.8323], ["O", 0.548, 0.7177, 0.7075], ["O", 0.3124, 0.799, 0.4849], ["O", 0.4178, 0.5023, 0.6921], ["Ga", 0.5469, 0.5853, 0.6727], ["O", 0.0117, 0.4591, 0.4951], ["O", 0.3511, 0.195, 0.6117], ["O", 0.2512, 0.5305, 0.9464], ["Ga", 0.6884, 0.7672, 0.8991], ["O", 0.481, 0.9299, 0.7015], ["Ga", 0.0983, 0.1564, 0.6795], ["Mg", 0.8092, 0.2638, 0.8482], ["O", 0.1427, 0.6611, 0.4644], ["O", 0.8091, 0.6563, 0.8988], ["Ga", 0.8714, 0.0643, 0.7848], ["Ga", 0.3898, 0.9132, 0.5163], ["O", 0.4407, 0.1473, 0.8331], ["O", 0.6028, 0.5014, 0.4677], ["O", 0.5909, 0.5719, 0.896], ["O", 0.9566, 0.6177, 0.8235], ["Ga", 0.9657, 0.6532, 0.8799], ["O", 0.3786, 0.9041, 0.8752], ["Ga", 0.3182, 0.1687, 0.7908], ["Ga", 0.1344, 0.3758, 0.5223], ["O", 0.6704, 0.7268, 0.4819], ["Ga", 0.7354, 0.5093, 0.9053], ["O", 0.9786, 0.2681, 0.5395], ["Ga", 0.8494, 0.3586, 0.5203], ["Ga", 0.6788, 0.2551, 0.7334], ["Ga", 0.2526, 0.6928, 0.9327], ["O", 0.4952, 0.8475, 0.5511], ["O", 0.7596, 0.0447, 0.9557], ["O", 0.1648, 0.7416, 0.7993], ["O", 0.2151, 0.2605, 0.5545], ["O", 0.5763, 0.3395, 0.6157], ["O", 0.7295, 0.9606, 0.704], ["Ga", 0.6857, 0.9775, 0.6023], ["O", 0.3489, 0.411, 0.8799], ["O", 0.2224, 0.0604, 0.6841], ["O", 0.8073, 0.4685, 0.9557], ["Ga", 0.4602, 0.7844, 0.6021], ["O", 0.17, 0.2121, 0.8092], ["O", 0.1213, 0.7377, 0.961], ["O", 0.1548, 0.5693, 0.7443], ["Ga", 0.1323, 0.7329, 0.7426], ["O", 0.3195, 0.6826, 0.5626], ["O", 0.7207, 0.047, 0.8131], ["O", 0.5904, 0.8206, 0.9412], ["O", 0.7257, 0.2326, 0.6797], ["O", 0.3811, 0.3679, 0.4561], ["Ga", 0.6017, 0.7228, 0.7944], ["O", 0.0924, 0.8674, 0.6379], ["O", 0.1671, 0.9647, 0.8259], ["O", 0.2565, 0.8024, 0.7125], ["Ga", 0.3313, 0.4149, 0.8211], ["Ga", 0.3782, 0.0665, 0.8777], ["O", 0.911, 0.6212, 0.6126], ["O", 0.1352, 0.1327, 0.9803], ["Ga", 0.6057, 0.4438, 0.796], ["Mg", 0.1114, 0.1138, 0.526], ["O", 0.0336, 0.9831, 0.4903], ["O", 0.4509, 0.6391, 0.6297], ["O", 0.5984, 0.1016, 0.6145], ["Ga", 0.3683, 0.5264, 0.561], ["O", 0.1131, 0.7695, 0.5498], ["Ga", 0.0602, 0.8452, 0.8286], ["O", 0.9511, 0.1813, 0.8168], ["O", 0.9283, 0.9924, 0.7373], ["Ga", 0.1917, 0.7702, 0.6002], ["Ga", 0.6281, 0.1209, 0.5195], ["O", 0.8642, 0.7868, 0.5373], ["Ga", 0.8304, 0.6469, 0.5641], ["O", 0.0843, 0.4296, 0.5882]]}, "structure_after_r2scan": {"lattice_angstrom": [[11.361, 0.0, 0.0], [0.0, 11.361, 0.0], [0.0, 0.0, 32.571]], "sites_fractional": [["Ge", 0.9699, 0.9653, 0.4381], ["Ge", 0.2547, 0.2825, 0.4364], ["Ge", 0.963, 0.4577, 0.4411], ["Ge", 0.2372, 0.7511, 0.4358], ["Ge", 0.5298, 0.0372, 0.4342], ["Ge", 0.7394, 0.249, 0.4273], ["Ge", 0.4808, 0.4718, 0.433], ["Ge", 0.745, 0.7636, 0.4367], ["Ge", 0.1163, 0.3808, 0.3918], ["Ge", 0.3669, 0.1318, 0.3962], ["Ge", 0.1176, 0.8755, 0.3924], ["Ge", 0.3733, 0.6279, 0.3957], ["Ge", 0.6116, 0.3715, 0.3862], ["Ge", 0.8783, 0.1197, 0.3937], ["Ge", 0.6239, 0.8813, 0.3911], ["Ge", 0.8632, 0.6155, 0.3994], ["Ge", 0.9999, 0.2475, 0.349], ["Ge", 0.2482, 0.0004, 0.3502], ["Ge", 0.9939, 0.7408, 0.3512], ["Ge", 0.2487, 0.5055, 0.3495], ["Ge", 0.4908, 0.2414, 0.3466], ["Ge", 0.752, 0.0013, 0.348], ["Ge", 0.4969, 0.7503, 0.3497], ["Ge", 0.7478, 0.4993, 0.349], ["Ge", 0.125, 0.125, 0.3052], ["Ge", 0.375, 0.375, 0.3052], ["Ge", 0.125, 0.625, 0.3052], ["Ge", 0.375, 0.875, 0.3052], ["Ge", 0.625, 0.125, 0.3052], ["Ge", 0.875, 0.375, 0.3052], ["Ge", 0.625, 0.625, 0.3052], ["Ge", 0.875, 0.875, 0.3052], ["Ge", 0.0, 0.0, 0.2616], ["Ge", 0.25, 0.25, 0.2616], ["Ge", 0.0, 0.5, 0.2616], ["Ge", 0.25, 0.75, 0.2616], ["Ge", 0.5, 0.0, 0.2616], ["Ge", 0.75, 0.25, 0.2616], ["Ge", 0.5, 0.5, 0.2616], ["Ge", 0.75, 0.75, 0.2616], ["Ge", 0.125, 0.375, 0.218], ["Ge", 0.375, 0.125, 0.218], ["Ge", 0.125, 0.875, 0.218], ["Ge", 0.375, 0.625, 0.218], ["Ge", 0.625, 0.375, 0.218], ["Ge", 0.875, 0.125, 0.218], ["Ge", 0.625, 0.875, 0.218], ["Ge", 0.875, 0.625, 0.218], ["Ge", 0.0, 0.25, 0.1744], ["Ge", 0.25, 0.0, 0.1744], ["Ge", 0.0, 0.75, 0.1744], ["Ge", 0.25, 0.5, 0.1744], ["Ge", 0.5, 0.25, 0.1744], ["Ge", 0.75, 0.0, 0.1744], ["Ge", 0.5, 0.75, 0.1744], ["Ge", 0.75, 0.5, 0.1744], ["Ge", 0.125, 0.125, 0.1308], ["Ge", 0.375, 0.375, 0.1308], ["Ge", 0.125, 0.625, 0.1308], ["Ge", 0.375, 0.875, 0.1308], ["Ge", 0.625, 0.125, 0.1308], ["Ge", 0.875, 0.375, 0.1308], ["Ge", 0.625, 0.625, 0.1308], ["Ge", 0.875, 0.875, 0.1308], ["Ge", 0.0045, 0.9968, 0.0897], ["Ge", 0.2526, 0.2501, 0.087], ["Ge", 0.0009, 0.5016, 0.0856], ["Ge", 0.2561, 0.7466, 0.0853], ["Ge", 0.5038, 0.9968, 0.085], ["Ge", 0.7516, 0.2481, 0.0871], ["Ge", 0.5004, 0.5009, 0.0879], ["Ge", 0.7519, 0.749, 0.0854], ["Ge", 0.1309, 0.3778, 0.0426], ["Ge", 0.384, 0.1319, 0.0427], ["Ge", 0.1348, 0.8845, 0.0451], ["Ge", 0.3863, 0.6249, 0.0402], ["Ge", 0.6312, 0.3817, 0.0455], ["Ge", 0.8777, 0.1143, 0.0467], ["Ge", 0.6237, 0.8661, 0.0386], ["Ge", 0.8873, 0.6347, 0.0401], ["Ge", 0.0122, 0.2319, 0.0067], ["Ge", 0.2437, 0.0237, 0.0003], ["Ge", 0.0111, 0.7776, 0.9981], ["Ge", 0.2793, 0.4755, 0.9982], ["Ge", 0.4947, 0.2771, 0.0016], ["Ge", 0.7866, 0.9667, 0.0017], ["Ge", 0.5203, 0.7274, 0.9882], ["Ge", 0.7379, 0.5232, 0.0021], ["O", 0.9345, 0.0914, 0.6609], ["O", 0.6529, 0.6786, 0.56], ["O", 0.8014, 0.93, 0.6198], ["Ga", 0.3307, 0.1648, 0.5555], ["O", 0.0057, 0.0117, 0.5673], ["O", 0.9425, 0.5159, 0.6786], ["O", 0.5787, 0.2485, 0.9582], ["O", 0.3177, 0.0474, 0.757], ["Ga", 0.4231, 0.8886, 0.9273], ["Ga", 0.6279, 0.5806, 0.5148], ["O", 0.4751, 0.2128, 0.5353], ["Ga", 0.3956, 0.8028, 0.7295], ["Mg", 0.4134, 0.3615, 0.7221], ["O", 0.734, 0.1488, 0.888], ["O", 0.8007, 0.187, 0.7462], ["Ga", 0.0342, 0.537, 0.6295], ["O", 0.7737, 0.8945, 0.8862], ["O", 0.675, 0.5154, 0.6613], ["Ga", 0.7396, 0.8908, 0.8285], ["Ga", 0.0206, 0.2665, 0.7756], ["O", 0.8985, 0.8761, 0.9786], ["Ga", 0.5604, 0.342, 0.5566], ["O", 0.0845, 0.3193, 0.9065], ["O", 0.4484, 0.5052, 0.8196], ["Ga", 0.1715, 0.4525, 0.8932], ["O", 0.9828, 0.4216, 0.7689], ["Ga", 0.2086, 0.9114, 0.666], ["Ga", 0.8264, 0.8476, 0.7271], ["O", 0.7814, 0.5144, 0.5288], ["Ga", 0.8089, 0.0887, 0.6969], ["O", 0.2298, 0.5063, 0.5214], ["Ga", 0.0645, 0.5467, 0.7969], ["O", 0.1668, 0.4792, 0.8329], ["Ga", 0.4744, 0.206, 0.6349], ["O", 0.6142, 0.7874, 0.8455], ["Ga", 0.0802, 0.1058, 0.8446], ["O", 0.0775, 0.232, 0.6264], ["O", 0.6893, 0.2774, 0.5283], ["O", 0.161, 0.4364, 0.6665], ["O", 0.8212, 0.396, 0.8818], ["O", 0.0383, 0.7817, 0.8776], ["O", 0.4941, 0.003, 0.4854], ["O", 0.1605, 0.6415, 0.6324], ["Ga", 0.8127, 0.6107, 0.6628], ["O", 0.2996, 0.9749, 0.9546], ["Ga", 0.4293, 0.0792, 0.7195], ["O", 0.8373, 0.3448, 0.4576], ["Ga", 0.4272, 0.538, 0.8778], ["O", 0.3143, 0.4427, 0.605], ["O", 0.7267, 0.8002, 0.776], ["O", 0.7586, 0.7415, 0.6885], ["O", 0.2161, 0.129, 0.8848], ["O", 0.9888, 0.0853, 0.8955], ["O", 0.5766, 0.8496, 0.6254], ["O", 0.9357, 0.2698, 0.9625], ["Ga", 0.9363, 0.3929, 0.9236], ["O", 0.3764, 0.3628, 0.9821], ["O", 0.2707, 0.0351, 0.5305], ["Ga", 0.9519, 0.9746, 0.6194], ["O", 0.6681, 0.5786, 0.7917], ["O", 0.1572, 0.2533, 0.4773], ["O", 0.8985, 0.9269, 0.8166], ["Mg", 0.8266, 0.6497, 0.7793], ["Ga", 0.7007, 0.3566, 0.6413], ["Ga", 0.0586, 0.4431, 0.713], ["Mg", 0.6587, 0.8331, 0.5302], ["O", 0.0232, 0.53, 0.9068], ["O", 0.8511, 0.8722, 0.4517], ["O", 0.3375, 0.3218, 0.7752], ["O", 0.681, 0.0028, 0.5433], ["Ga", 0.1078, 0.1678, 0.9243], ["Ga", 0.6084, 0.8488, 0.6805], ["O", 0.4341, 0.2174, 0.6891], ["O", 0.9483, 0.7389, 0.7424], ["O", 0.5778, 0.3905, 0.7413], ["Ga", 0.195, 0.6727, 0.5154], ["O", 0.2988, 0.8574, 0.6212], ["O", 0.0605, 0.266, 0.7197], ["O", 0.4282, 0.7651, 0.7841], ["O", 0.3082, 0.6551, 0.8816], ["Ga", 0.9771, 0.8837, 0.5334], ["Ga", 0.5713, 0.147, 0.809], ["O", 0.5012, 0.4872, 0.5424], ["O", 0.8202, 0.3558, 0.6061], ["O", 0.5509, 0.1433, 0.7533], ["O", 0.6387, 0.2976, 0.8187], ["Ga", 0.838, 0.031, 0.9052], ["O", 0.4903, 0.043, 0.9125], ["Ga", 0.962, 0.3007, 0.5938], ["Ga", 0.2044, 0.323, 0.609], ["Ga", 0.6215, 0.1253, 0.9275], ["Ga", 0.2883, 0.543, 0.65], ["O", 0.376, 0.7503, 0.9589], ["O", 0.6264, 0.6132, 0.9794], ["O", 0.6417, 0.145, 0.4567], ["Mg", 0.3014, 0.78, 0.8326], ["O", 0.5262, 0.7178, 0.7062], ["O", 0.301, 0.8032, 0.4832], ["O", 0.3976, 0.5032, 0.6904], ["Ga", 0.5262, 0.5867, 0.671], ["O", 0.0, 0.4631, 0.493], ["O", 0.3286, 0.2016, 0.6105], ["O", 0.2348, 0.5233, 0.9478], ["Ga", 0.6748, 0.7659, 0.8988], ["O", 0.459, 0.9297, 0.701], ["Ga", 0.0778, 0.1573, 0.6774], ["Mg", 0.7881, 0.2617, 0.8476], ["O", 0.1342, 0.6627, 0.462], ["O", 0.7928, 0.6529, 0.8982], ["Ga", 0.8498, 0.0624, 0.7834], ["Ga", 0.3751, 0.9188, 0.5148], ["O", 0.4191, 0.1391, 0.8313], ["O", 0.5942, 0.5025, 0.4669], ["O", 0.5733, 0.5593, 0.8968], ["O", 0.9363, 0.6131, 0.8226], ["Ga", 0.9498, 0.6519, 0.8786], ["O", 0.3551, 0.8949, 0.8751], ["Ga", 0.2962, 0.1672, 0.7902], ["Ga", 0.1233, 0.3789, 0.5188], ["O", 0.6587, 0.7321, 0.4798], ["Ga", 0.7206, 0.5056, 0.9054], ["O", 0.9593, 0.2701, 0.5372], ["Ga", 0.8324, 0.3621, 0.5181], ["Ga", 0.6563, 0.2527, 0.7315], ["Ga", 0.2404, 0.6848, 0.9339], ["O", 0.479, 0.8521, 0.55], ["O", 0.7465, 0.0393, 0.9553], ["O", 0.1475, 0.7448, 0.7988], ["O", 0.1946, 0.2625, 0.5527], ["O", 0.5578, 0.3396, 0.6137], ["O", 0.7073, 0.96, 0.7032], ["Ga", 0.6619, 0.9805, 0.6011], ["O", 0.3283, 0.404, 0.879], ["O", 0.2019, 0.0608, 0.6818], ["O", 0.7958, 0.4665, 0.9555], ["Ga", 0.4401, 0.7868, 0.6004], ["O", 0.1497, 0.2186, 0.8083], ["O", 0.1061, 0.7365, 0.9589], ["O", 0.1336, 0.5685, 0.744], ["Ga", 0.1123, 0.7325, 0.7426], ["O", 0.3036, 0.6874, 0.561], ["O", 0.6991, 0.0439, 0.8118], ["O", 0.5745, 0.8145, 0.9405], ["O", 0.7036, 0.2316, 0.6777], ["O", 0.3726, 0.374, 0.4543], ["Ga", 0.5834, 0.719, 0.7937], ["O", 0.072, 0.8695, 0.6357], ["O", 0.1409, 0.975, 0.823], ["O", 0.2354, 0.8014, 0.7115], ["Ga", 0.3104, 0.4117, 0.8203], ["Ga", 0.3588, 0.0578, 0.8762], ["O", 0.8911, 0.6239, 0.6119], ["O", 0.1273, 0.1332, 0.9802], ["Ga", 0.5855, 0.4399, 0.7953], ["Mg", 0.0931, 0.1179, 0.5255], ["O", 0.0234, 0.9865, 0.4887], ["O", 0.4318, 0.64, 0.6276], ["O", 0.5639, 0.0962, 0.613], ["Ga", 0.3528, 0.5312, 0.5602], ["O", 0.0959, 0.7717, 0.5473], ["Ga", 0.0427, 0.8502, 0.8275], ["O", 0.9307, 0.1802, 0.8152], ["O", 0.9064, 0.9903, 0.736], ["Ga", 0.1715, 0.7729, 0.5985], ["Ga", 0.6096, 0.1253, 0.5178], ["O", 0.848, 0.7917, 0.5365], ["Ga", 0.8145, 0.6515, 0.5629], ["O", 0.0637, 0.4324, 0.5872]]}, "definitions": "The barrier for holes is the channel's valence edge less the insulator's, and that for electrons is the insulator's conduction edge less the channel's. By our own rule, the glass's valence edge passes over one filled level for every 20 anions, which in oxides usually puts it 0.2 to 0.7 eV under the highest, and with nitrogen can put it further. Its conduction edge passes over up to as many empty levels that are spread over fewer than ten atoms.", "run_times": ["r²SCAN and HSE06 on the channel's crystal in our DFT code (8 atoms): 44 s on 16 vCPUs (Intel Xeon).", "melt, quench and vibrations of the glass with PET-MAD, 6 runs (125 atoms): 1,055 to 1,255 s each on 4 vCPUs (Intel Xeon).", "r²SCAN relaxation of the glass in our DFT code, 6 runs (125 atoms): 165 to 654 s each on 16 vCPUs (AMD EPYC, Intel Xeon).", "levels of the glass in our DFT code, once with HSE06 and twice with dielectric-dependent PBE0, 6 runs (125 atoms): 412 to 789 s each on 16 vCPUs (AMD EPYC, Intel Xeon).", "melt and quench of the insulator on the channel with PET-MAD, 10 runs (256 atoms): 844 to 1,543 s each on 16 vCPUs (AMD EPYC, Intel Xeon).", "r²SCAN relaxation of the stack in our DFT code, 10 runs (256 atoms): 254 to 946 s each on 16 vCPUs (AMD EPYC, Intel Xeon)."]}